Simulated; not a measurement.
{"formula": "CuNiF6", "space_group": "R-3", "property": "effective masses", "method": {"name": "r²SCAN+U without spin–orbit coupling or phonons, as the bare bands' conductivity masses, averaged over each edge's carriers at 300 K", "program": "The DFT code and BoltzTraP2 26.3.1"}, "notes": ["A carrier's mass is the harmonic mean over directions.", "The distance to the next band is the least at one k-point, among the states within 0.1 eV of the edge.", "A density-of-states mass is that of one band with both spins which would hold as many carriers.", "The moments are held in their order, which a real crystal may have lost at 300 K. Another order, even of nearly the same energy, can halve or double a heavy mass.", "These masses can depend strongly on the U, and with the same U two codes differed by a quarter in one of our tests. Real carriers in such a crystal may hop as small polarons, which are left out.", "Coordinates of k are in the reciprocal axes of the conventional cell.", "The remaining notes are on the crystal's structure and ground state.", "r²SCAN+U can choose the wrong magnetic order, or give one to a crystal that really has none."], "caution": "Some of these results are doubtful; see the notes after them.", "values": {"electron_mass_mₑ": 22, "electron_masses_by_direction_mₑ": {"in the ab plane": 22, "along c": 22}, "electron_density_of_states_mass_mₑ": 14, "effective_density_of_conduction_states_at_300_K_per_cm3": 1.3e+21, "conduction_bottom_at": "Γ", "distance_to_the_next_conduction_band_of_its_spin_eV": 1.34, "distance_to_the_conduction_bottom_of_the_other_spin_eV": 0.33, "hole_mass_mₑ": 9.8, "hole_masses_by_direction_mₑ": {"in the ab plane": 12, "along c": 7.5}, "hole_density_of_states_mass_mₑ": 12, "effective_density_of_valence_states_at_300_K_per_cm3": 1.1e+21, "valence_top_at": "zone-boundary point k = (0.5, 0, 0.5)", "distance_to_the_next_valence_band_of_its_spin_eV": 0.0, "distance_to_the_valence_top_of_the_other_spin_eV": 0.12}, "structure": {"cell": {"a": 4.894, "c": 12.991}, "sites": [["Cu", "3a", 0, 0, 0], ["Ni", "3b", 0, 0, 0.5], ["F", "18f", -0.0011, 0.3725, 0.2499]], "relaxed_in": "r²SCAN+U (U = 2.4 eV on Ni)", "starting_structure": "a calculated one from the Materials Cloud three-dimensional crystals database, as copied in the data set Massive Atomic Diversity"}, "ground_state": {"method": "r²SCAN+U", "program": "dft", "energy_above_hull_meV_per_atom": 21, "magnetic_order": "ferrimagnetic", "kind_of_order_is_decided_in_this_method": false}, "notes_on_the_results": {"notes": ["HSE06 puts the valence top near k = (0.43, 0.14, 0.5), so the holes' masses may differ from these.", "HSE06 puts the conduction bottom in the other spin, so the electrons' masses may differ from these.", "The remaining notes are on the crystal's structure and ground state.", "The crystal has moments on Cu, which has no U, and in our tests on such compounds the gap in r²SCAN+U was typically a third of HSE06's."], "on_the_method": {"known_error": "We have no test on magnets or on bands as narrow as its electrons' and holes', whose masses depend strongly on the functional and the U, and whose real carriers often hop as small polarons."}}, "run_times": {"this_property": ["r²SCAN+U single point with band energies, 4 runs (8 atoms, 432 k-points, spin-polarised): from 15 s (bands at 125 k-points) to 47 s (bands at 307 k-points) on 16 vCPUs, summing to 1.8 min.", "BoltzTraP2, band interpolation and Boltzmann transport (8 atoms, 11 bands, 392 irreducible k-points): 13 s on 4 vCPUs (AMD EPYC).", "Together these used 29 vCPU-minutes."]}}